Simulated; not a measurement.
{"formula": "FeRhPt2", "space_group": "P4/mmm", "property": "Bader charges", "method": {"name": "r²SCAN, with Bader's analysis of the density", "program": "our DFT code", "known_error": "In our tests on over 100 crystals, our DFT code's and VASP's mean charges of an element differed by 0.01 e in the median, and by about 0.3 e at most, in perchlorates, where our DFT code's match a calculation with all the electrons."}, "notes": ["A Bader charge is not an oxidation state: in a salt it's usually smaller, and in an alloy it also counts how the atoms share the space.", "Our own script averages the atoms' charges, and gives any maximum of the density on a bond between two like atoms of a non-metal or metalloid to those atoms.", "Electrons between the atoms, as in an electride, count as an atom's unless the density has a maximum there.", "The values leave out spin–orbit coupling.", "The remaining notes are on the crystal's structure and ground state.", "r²SCAN puts the magnetic metals Cr, Fe and Co too low in energy beside many of their compounds, so one that has been made can seem unstable, most of all where that element is among its competing phases.", "The magnetic orders were compared without spin–orbit coupling, which is strong on Rh, and can change which is lowest.", "r²SCAN can give a metal moments that are too large, or that the real one lacks, and can choose the wrong order."], "structure": {"cell": {"a": 2.714, "c": 7.777}, "sites": [["Fe", "1a", 0, 0, 0], ["Rh", "1b", 0, 0, 0.5], ["Pt", "2h", 0.5, 0.5, 0.2404]], "relaxed_in": "r²SCAN", "starting_structure": "a calculated one from the Alexandria database"}, "values": {"mean_charges_e": {"Fe": 0.81, "Rh": 0.18, "Pt": -0.49}, "mean_basin_volumes_Å3": {"Fe": 9.9, "Rh": 13.9, "Pt": 16.8}}, "ground_state": {"method": "r²SCAN", "program": "our DFT code", "energy_above_hull_meV_per_atom": 74, "magnetic_order": "ferromagnetic"}, "notes_on_the_results": {"notes": ["The remaining notes are on the crystal's structure and ground state.", "The crystal lies 74 meV per atom above another structure of this formula, one from OQMD in space group P4/mmm too but with its atoms arranged differently."]}, "run_times": {"this_property": ["Our DFT code, r²SCAN single point with Bader charges (4 atoms, 4,624 k-points, spin-polarised): 2.4 min on 4 vCPUs (Intel Xeon)."]}}